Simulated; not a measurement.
{"property": "adsorption energy", "adsorbate": "ZnEt2", "adsorbate_name": "diethylzinc", "adsorbate_formula": "C4H10Zn", "surface": "bare rutile TiO₂(110)", "series": ["Adsorption of ZnEt2 on the bare (110) faces of rutile oxides, changing the metal", "Adsorption of ZnEt2 on bare TiO₂ and SrTiO₃, changing the form and face", "Adsorption of ZnEt2 on rutile TiO₂(110), changing how the surface is ended"], "definition": "The energy of the slab with one adsorbate, less those of the relaxed clean slab and the free adsorbate, so that a negative one means binding. It has no zero-point, thermal or spin–orbit term.", "method": "Plane-wave PAW DFT, with a dipole correction and Gaussian smearing of 0.01 eV, extrapolated to none. r²SCAN+rVV10 relaxed the slabs at a cutoff of 570 eV with a shifted 2×2 mesh. rev-vdW-DF2, RPBE-D3, HSE06-D3 and ωB97M-V are self-consistent single points on those structures, at 510 eV (570 for ωB97M-V). D3 is the dftd3 library's, with zero damping for RPBE and Becke–Johnson damping for HSE06. The free adsorbate is in a box, at Γ, relaxed from a conformer that the learned potential OrbMol chose. The DFT code's cutoffs are the middle of a smooth edge, and its single points have its search for lower electronic states. The slab's runs have no spin, and that with the adsorbate was tested for a magnetic state.", "slab": "The slab was cut from the bulk crystal, with 3 trilayers, of which the lowest is held. Its back has split water, which stands in for the crystal below. Its cell has 78 O, 12 H and 36 Ti, and one adsorbate on one side, which is 0.87 per nm².", "search": "The learned potential PET-MAD with D3 and another learned potential proposed poses from 240 starts and 48 further moves. DFT took a few steps in 13 trials, and went on to relax 7. The search was for the whole molecule, and didn't look for its reactions, whose products may lie much lower. Starts were put in contact, so a barrier may lie between the gas and a structure here.", "known_errors": "Against 25 measured energies of small molecules on bare MgO, TiO₂ and ZnO, r²SCAN+rVV10 passed our check. It missed them by 0.12 eV on average (20% of their mean), always binding too strongly, and changes between like cases by 0.08 eV (23%). The other methods' errors in the energies were 9% in rev-vdW-DF2, 17% in RPBE-D3, 24% in HSE06-D3 and 19% in ωB97M-V. None of those adsorbates had Zn, so this case counts as unchecked. In 76 adsorptions of molecules on silicon and, less often, its oxide and nitride, mostly weak ones, the mean differences from our values corrected to CCSD(T) were 8% (0.05 eV) for r²SCAN+rVV10, 10% for rev-vdW-DF2, 12% for ωB97M-V, 15% for RPBE-D3 and 17% for HSE06-D3. In 70 random cases, two searches that were at least as thorough as this one differed by over 0.05 eV in five (by up to 1.2 eV, or about 50%), and in a sixth only one of them found a minimum with the molecule whole. So a lower structure is missed in a few per cent or more. In 25 cases, 1.3 to 2 times the area moved the energy by 0.02 eV on average (1%), and 0.19 at most. In 27 cases on nine crystalline faces, a slab half as thick again moved it by 0.01 eV on average (1%) and 0.08 at most, but on rutile TiO₂(110) the thickness moved it by up to 0.3 eV (12%).", "notes": ["Binding on this face swings with the number of layers. On the bare slab, split water is bound about 0.1 eV (8%) more strongly than the mean for six and seven layers, and NH₃ within 2% of it. The slab's highest filled level lies in its lower half, about 0.3 eV inside the upper half's gap."], "adsorption_energy_eV": {"r²SCAN+rVV10": -1.04, "rev-vdW-DF2": -0.76, "RPBE-D3": -0.9, "HSE06-D3": -1.13, "ωB97M-V": -1.02}, "agreement": "The 5 functionals agree on the sign. They span 0.37 eV, or 36% of r²SCAN+rVV10's value.", "lower_product_from_another_start": {"about": "So in r²SCAN+rVV10 the whole adsorbate is at best metastable. The barrier to this wasn't calculated and may be high, and other products may lie lower.", "binding": "It is split into C2H5Zn (bonded to the surface's O) and C2H5 (bonded to the surface's Ti). Within the adsorbate 1 Zn–C bond opened. Within the slab 1 Ti–O bond opened.", "energy_from_the_same_zero_eV": {"r²SCAN+rVV10": -1.47, "rev-vdW-DF2": -1.07, "RPBE-D3": -1.11, "HSE06-D3": -1.65, "ωB97M-V": -1.61}}, "log10_of_the_desorption_rate_per_s": {"about": "Only an estimate, which takes the binding energy for the barrier. Its prefactor of 1e16 per second is assumed, and could be off by two or three powers of ten. Each 0.1 eV of error in the energy is about another, and r²SCAN+rVV10 mostly binds too strongly, so the true rate is probably higher, and may lie outside the range. A reaction may come first.", "150 °C": {"r²SCAN+rVV10": 4, "range_over_the_functionals": [3, 7]}, "300 °C": {"r²SCAN+rVV10": 7, "range_over_the_functionals": [6, 9]}}, "in_r²SCAN+rVV10": {"geometry": {"about": "A bond here is a distance within 0.4 Å of the sum of two covalent radii, or 0.3 Å with H.", "binding": "Its Zn is bonded to 1 O of the surface.", "bonds_to_the_surface": {"adsorbate Zn (which had bonds to 2 C) to surface O (which had bonds to 2 Ti)": {"ang": [2.26], "bond_index_ICOBI": [0.06]}}, "height_of_its_lowest_C_over_the_outermost_O_ang": 1.54, "its_most_changed_bonds_free_and_adsorbed_ang": {"Zn–C": [[1.93, 1.972], [1.93, 1.949]], "C–H": [[1.096, 1.109], [1.092, 1.102], [1.092, 1.099], [1.094, 1.097]]}, "angles_free_and_adsorbed_deg": {"at its bonded Zn": [[179.8], [162.6]]}, "largest_move_in_the_slab_but_for_H_ang": {"O": 0.13}, "shortest_distance_to_its_periodic_images_ang": 6.05}, "parts_of_the_energy_eV": {"straining_the_slab": 0.12, "straining_the_adsorbate": 0.15, "between_its_periodic_images_without_the_slab": 0.0, "joining_the_two_in_those_shapes": -1.31}, "rVV10's_term_within_the_whole_eV": -0.49, "bader_charges_e": {"net_on_the_adsorbate's_atoms": 0.06, "at_its_closest_bonds_before_and_after": {"adsorbate Zn (which had bonds to 2 C)": [0.78, 0.88], "surface O (which had bonds to 2 Ti)": [-1.04, -1.11]}}, "dipole_of_the_free_adsorbate_debye": 0.04, "shift_of_the_vacuum_level_on_adsorption_eV": -0.13, "other_relaxed_structures": [{"binding": "Its Zn is near enough to the surface's Ti for a long or partial bond.", "closest_bonds": ["adsorbate Zn (which had bonds to 2 C) to surface Ti (which had bonds to 6 O), 3.19 Å"], "energy_from_the_same_zero_eV": -1.01}], "structure": {"about": "In Å, from the slab's nearest atom, with z along the outward normal.", "cell_ang": [[10.972, 0.0, 0.0], [3.312, 10.46, 0.0], [0.0, 0.0, 34.0]], "adsorbate": ["Zn -0.90 0.11 2.07", "C 0.85 -2.30 2.04", "C 0.24 -1.22 2.93", "H 1.49 -2.99 2.59", "H 0.07 -2.89 1.54", "H 1.46 -1.84 1.25", "H 1.04 -0.67 3.44", "H -0.34 -1.69 3.73", "C -3.67 1.06 1.56", "C -2.23 1.53 1.76", "H -4.07 0.64 2.48", "H -4.36 1.85 1.26", "H -3.72 0.21 0.85", "H -1.88 2.14 0.90", "H -2.21 2.25 2.59"], "nearest_atoms_of_the_slab": ["O 0.00 0.00 0.00", "Ti -1.88 2.60 -1.40", "Ti -4.26 0.87 -1.39", "O -2.33 -1.72 0.00", "O -4.73 -1.01 -1.12", "O -2.34 0.73 -1.23", "O -3.78 2.72 -1.12", "O -6.17 3.47 0.02", "O 0.03 -2.51 -1.15", "O 2.42 -0.77 -1.09", "Ti 1.95 -2.62 -1.41", "O 0.04 2.49 -1.12", "O -6.18 0.96 -1.09", "O -1.40 4.46 -1.09", "Ti -0.43 -4.38 -1.42", "Ti -1.16 -0.90 -1.13", "O 1.48 -4.48 -1.08", "Ti -3.54 -2.63 -1.04", "Ti -4.98 4.35 -1.04", "O 3.86 -2.74 -1.09", "Ti 1.23 0.87 -1.06", "O -3.79 5.21 0.03", "O -2.33 -4.25 -1.08", "Ti -7.36 2.61 -1.04", "Ti -6.64 -0.88 -1.42", "O 2.40 1.73 0.02"]}}, "orbital_levels_from_the_vacuum_eV": {"about": "A thin slab's edges differ from a thick crystal's, and may be those of either face. An empty level within 1.2 eV of the vacuum is left out.", "r²SCAN+rVV10": {"clean_slab_over_the_whole_zone": {"highest_filled": -7.53, "lowest_empty": -5.3}, "free_adsorbate": {"highest_filled": -5.64}, "clean_slab_on_the_mesh": {"highest_filled": -7.59, "lowest_empty": -5.22}, "with_the_adsorbate_on_the_mesh": {"highest_filled": -5.8, "lowest_empty": -5.08, "shares_of_those_on_the_adsorbate": [0.97, 0.0]}}, "HSE06": {"clean_slab_over_the_whole_zone": {"highest_filled": -8.26, "lowest_empty": -4.88}, "free_adsorbate": {"highest_filled": -6.17}, "clean_slab_on_the_mesh": {"highest_filled": -8.33, "lowest_empty": -4.82}, "with_the_adsorbate_on_the_mesh": {"highest_filled": -6.29, "lowest_empty": -4.74, "shares_of_those_on_the_adsorbate": [0.97, 0.0]}}}, "runs_below": "They are those on the slab with its adsorbate, and any that ran out of memory. The references' had like inputs, and are left out with their warnings. The first steps were stopped after six on purpose, which the DFT code can call a failure.", "run_times": ["run in the DFT code that needed more memory: 34 s on 8 vCPUs (AMD EPYC).", "relaxations with a learned potential, and not DFT (141 atoms): 46 s on one shared H100.", "search for poses with the learned potential PET-MAD-S 1.6.0 and D3 (141 atoms): 1,628 s on 16 vCPUs (AMD EPYC).", "r²SCAN+rVV10 first steps from several poses in the DFT code, 4 runs (141 atoms): 818 to 1,540 s each on 8 vCPUs (AMD EPYC).", "r²SCAN+rVV10 relaxation, 7 runs (141 atoms): 218 to 1,889 s each on 8 vCPUs (AMD EPYC, Intel Xeon).", "r²SCAN+rVV10 single point, 3 runs (141 atoms): 564 to 838 s each on 16 vCPUs (AMD EPYC, Intel Xeon).", "rev-vdW-DF2 and RPBE single points, 2 runs (141 atoms): 173 to 203 s each on 8 vCPUs (AMD EPYC, Intel Xeon).", "HSE06 single point, 2 runs (141 atoms): 31 to 40 s each on one H200.", "ωB97M-V single point, 2 runs (141 atoms): 72 to 84 s each on one H200."]}